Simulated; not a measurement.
{"title": "Hydrogen abstraction by a radical, on α-cristobalite SiO₂(101) with 4.9 single silanols per nm²: first InMe₃ binds at O–H and loses Me as CH₄; and in this step the radical H takes a hydrogen from the grafted group's Me", "sort": "hydrogen abstraction by a radical", "process": "Steps of this sort occur in a plasma's half-cycle of atomic layer deposition. These molecules and this surface are one of many combinations that were calculated for comparison, and need not be a working process.", "equation": "O–InMe₂* + H → O–InMe(CH₂)* + H₂", "notation": "A star marks what is bound to the surface. The atoms before a grafted atom count the surface's hydrogens that its ligands have taken, and it may be bonded to more. Me is methyl.", "surface": "α-cristobalite SiO₂(101) with 4.9 single silanols per nm², carrying the product of O–H* + InMe₃ → O–InMe₂* + CH₄. Its In atom is bonded to one O and one OH of the face's own", "molecules": ["InMe₃, trimethylindium (TMIn)", "H, hydrogen atom"], "series": [{"series": "on α-cristobalite SiO₂(101) with 4.9 single silanols per nm²: first MMe₃ binds at O–H and loses Me as CH₄; and in this step the radical H takes a hydrogen from the grafted group's Me", "what_changes": "the central atom M", "here": "In"}, {"series": "on α-cristobalite SiO₂(101) with 4.9 single silanols per nm²: first InL₃ binds at O–H and loses L as HL; and in this step the radical H takes a hydrogen from the grafted group's L", "what_changes": "the ligand L", "here": "Me"}, {"series": "on α-cristobalite SiO₂(101) with 4.9 single silanols per nm²: first a precursor of In binds at O–H and loses Me as CH₄; and in this step the radical H takes a hydrogen from the grafted group's Me", "what_changes": "the rest of the precursor", "here": "InMe₃"}, {"series": "on α-cristobalite SiO₂(101) with 4.9 single silanols per nm²: first InMe₃ binds at O–H and loses Me as CH₄; and in this step the radical R takes a hydrogen from the grafted group's Me", "what_changes": "the radical R", "here": "H"}], "method": {"slab": "The slab was cut from the bulk crystal, with two sheets of tetrahedra. Its lowest layers are held at the bulk's places, and their cut bonds are capped with H. Its top was annealed with the learned potential PET-MAD-S 1.6, and r²SCAN+rVV10 then chose among several forms. The cell has r²SCAN+rVV10's own lattice constants. For this record DFT relaxed all but the 40 held atoms of the slab's 120 (InSi₃₂C₂H₂₁O₆₄), in a periodic cell of 12.86 by 12.86 Å at 99° (1.63 nm²) that is 25 Å high. Any DFT that went into making the slab beforehand, as for its lattice constants, was done in our DFT code, another plane-wave PAW code.", "dft": "Plane-wave PAW DFT in VASP 6.6.1, with a cutoff of 500 eV, the Γ point alone, Gaussian smearing of 0.01 eV and a dipole correction. Each gas is one molecule in a box, at the same cutoff. The PAW datasets are VASP's C_GW_new, H_GW, In_d, O_GW_new and Si, whose projectors are applied in real space on slabs. Structures were converged on r²SCAN+rVV10's own forces, to 0.03 eV/Å unless a doubt says otherwise, by our optimiser, in which a learned potential only chooses the next point. Each energy is then a single point from a fresh start, with its total moment held at a whole number. Where a closed shell on a slab had orbitals that polarise easily, or a narrow gap, a start with opposed moments was tried too, and a triplet if that won, if the gap was narrow or, in r²SCAN+rVV10, if one atom had filled and empty levels close together. A molecule with a small gap was tried at other total moments. Other methods began from r²SCAN+rVV10's moments, and on a slab kept an open shell's total. The lowest state is given, and that search can miss a lower one. The values in HSE06-D3(BJ), rev-vdW-DF2 and RPBE are such single points on r²SCAN+rVV10's structures, and not those methods' own minima or saddles. RPBE has no dispersion term, so can put a state that dispersion binds, as it does a large adsorbed molecule, far too high. Short launches in RPBE start each run, seed its spins, and print the charges of r²SCAN+rVV10's orbitals, which they then hold still. Their energies and forces, of which VASP can warn, aren't used.", "search": "The radical was set down by rule at the 2 most open sites, and the path was sought in DFT from there, with no wider search. Each saddle has a negative curvature in DFT, and was followed down on both sides. Another path, or another reaction altogether, may exist.", "zero_point_terms": "They are harmonic, from the vibrations of 6 atoms at and around the reacting bonds, with all the others held. Each is for r²SCAN+rVV10's own states, and needn't suit a method whose value is between others. DFT's are from central differences of 0.03 Å, which soften the turning of an X–H, so that a free H₂'s or HF's reads up to about 200i cm⁻¹. "}, "known_errors": ["This sort of step hasn't been checked against measurements. Where 17 of our saddles' energies from the gas were set against experiments, mostly for small molecules on silicon and metals, r²SCAN+rVV10 was off by 0.38 eV on average (70% of their mean size), and too low in 16. On the same structures the error was 0.30 eV (55%) in rev-vdW-DF2, 0.28 eV (51%) in RPBE. These checks, and any counts of repeated searches, are from calculations in our DFT code, another code. On our DFT code's structures for 81 cases, VASP's barriers and energies differed from that code's by a mean 0.016 eV in r²SCAN+rVV10 (1.4% of their mean size), by 0.009 eV or less in HSE06-D3(BJ) and RPBE (under 1%), and by 0.031 eV in rev-vdW-DF2 (3%). In the 38 quickest of 64 cases that were repeated whole, r²SCAN+rVV10's values differed by a median 0.013 eV (1%). But three of those searches ended with another path or site, and had values up to fourfold, or 1.5 eV, apart.", "In our DFT code, a finer k-mesh moved barriers and reaction energies by under 0.01 eV on average (under 1%), and by 0.17 eV at most.", "Energies are electronic ones, extrapolated to no smearing, with no zero-point, thermal or entropy terms and no spin–orbit coupling. They hold for this slab and coverage, and the slab's size wasn't varied for this case."], "reacting_bonds": {"site_and_mechanism": "from a CH₃ bonded to one In", "bonds_to_form": ["H121–H120"], "bonds_to_break": ["C117–H120"]}, "outcome": "One saddle was found on the path.", "values": [{"quantity": "barrier", "definition": "The energy of the saddle less that of the path's start.", "eV": {"r²SCAN+rVV10": 0.24, "HSE06-D3(BJ)": 0.37, "rev-vdW-DF2": 0.18, "RPBE": 0.26}, "agreement": "The slab's 3 methods with dispersion span 0.19 eV, or 79% of r²SCAN+rVV10's value.", "zero_point_term_to_add_eV": {"r²SCAN+rVV10": -0.07}}, {"quantity": "saddle's energy from the gas", "definition": "The energy of the saddle less that of the reactants apart. It's negative where the saddle lies below the gas's level.", "eV": {"r²SCAN+rVV10": 0.22, "HSE06-D3(BJ)": 0.39, "rev-vdW-DF2": 0.17, "RPBE": 0.3}, "agreement": "The slab's 3 methods with dispersion agree on the sign, and span 0.22 eV, or 100% of r²SCAN+rVV10's value. RPBE, without dispersion, has the same sign as r²SCAN+rVV10.", "zero_point_term_to_add_eV": {"r²SCAN+rVV10": -0.07}}, {"quantity": "reverse barrier", "definition": "The energy of the saddle less that of the path's end.", "eV": {"r²SCAN+rVV10": 0.41, "HSE06-D3(BJ)": 0.39, "rev-vdW-DF2": 0.34, "RPBE": 0.36}, "agreement": "The slab's 3 methods with dispersion span 0.07 eV, or 17% of r²SCAN+rVV10's value.", "zero_point_term_to_add_eV": {"r²SCAN+rVV10": -0.02}}, {"quantity": "largest rise", "definition": "Each method's own largest rise from one state to a later one, between the reactants and the products, among the states that it calculated. In r²SCAN+rVV10 it's from the path's start to the saddle.", "eV": {"r²SCAN+rVV10": 0.24, "HSE06-D3(BJ)": 0.39, "rev-vdW-DF2": 0.18, "RPBE": 0.3}, "agreement": "The slab's 3 methods with dispersion span 0.21 eV, or 88% of r²SCAN+rVV10's value.", "zero_point_term_to_add_eV": {"r²SCAN+rVV10": -0.07}}, {"quantity": "adsorption energy", "definition": "The energy of the path's start less that of the reactants apart. It's negative where the gas binds, before it reacts. That state is only where the aimed path led, and no other place was searched.", "eV": {"r²SCAN+rVV10": -0.02, "HSE06-D3(BJ)": 0.02, "rev-vdW-DF2": -0.01, "RPBE": 0.04}, "agreement": "The slab's 3 methods with dispersion lie on both sides of zero, and span 0.04 eV.", "zero_point_term_to_add_eV": {"r²SCAN+rVV10": 0.0}}, {"quantity": "reaction energy", "definition": "The energy of the products apart less that of the reactants apart. It's negative where the step releases energy. The surface after was relaxed from this path's end, and may not be in its lowest form.", "eV": {"r²SCAN+rVV10": -0.11, "HSE06-D3(BJ)": 0.08, "rev-vdW-DF2": -0.1, "RPBE": -0.08}, "agreement": "The slab's 3 methods with dispersion disagree on the sign, and span 0.19 eV, or 173% of r²SCAN+rVV10's value. RPBE, without dispersion, has the same sign as r²SCAN+rVV10.", "zero_point_term_to_add_eV": {"r²SCAN+rVV10": -0.1}}, {"quantity": "reaction energy before anything leaves", "definition": "The energy of the path's end less that of the reactants apart.", "eV": {"r²SCAN+rVV10": -0.19, "HSE06-D3(BJ)": -0.01, "rev-vdW-DF2": -0.17, "RPBE": -0.05}, "agreement": "The slab's 3 methods with dispersion agree on the sign, and span 0.18 eV, or 95% of r²SCAN+rVV10's value. RPBE, without dispersion, has the same sign as r²SCAN+rVV10.", "zero_point_term_to_add_eV": {"r²SCAN+rVV10": -0.06}}, {"quantity": "desorption energy of what leaves", "definition": "The energy of the products apart less that of the path's end. It includes the surface's relaxation afterwards, and no barrier to it was searched for.", "eV": {"r²SCAN+rVV10": 0.08, "HSE06-D3(BJ)": 0.09, "rev-vdW-DF2": 0.07, "RPBE": -0.03}, "agreement": "The slab's 3 methods with dispersion agree on the sign, and span 0.02 eV.", "zero_point_term_to_add_eV": {"r²SCAN+rVV10": -0.05}}], "rate_constants": {"about": "log₁₀ of rates in s⁻¹ over one saddle at one site, by harmonic transition-state theory. Each takes its method's energies, and r²SCAN+rVV10's quantum vibrations of the atoms that the zero-point terms cover, with those under 50 cm⁻¹ raised to that. The spread is that of the methods with dispersion. It isn't the whole error, since tunnelling, other paths, anharmonic motion and the other atoms' entropy are left out. None is given where a barrier is too low for the theory, or from a molecule that the method binds by under 3kT. They haven't been checked against measurements, and aren't rates of growth or etching.", "tables": [{"of": "From the gas over the saddle. It's for a free site and an ideal gas at 1 Torr, and holds while adsorbed molecules mostly desorb again. None is given where they would mostly fill the site.", "rates": [{"celsius": 100, "log10_per_second": {"r²SCAN+rVV10": 3.9, "HSE06-D3(BJ)": 1.7, "rev-vdW-DF2": 4.6, "RPBE": 2.8}, "spread_in_decades": 2.9}, {"celsius": 200, "log10_per_second": {"r²SCAN+rVV10": 4.3, "HSE06-D3(BJ)": 2.5, "rev-vdW-DF2": 4.8, "RPBE": 3.4}, "spread_in_decades": 2.3}, {"celsius": 300, "log10_per_second": {"r²SCAN+rVV10": 4.6, "HSE06-D3(BJ)": 3.1, "rev-vdW-DF2": 5.0, "RPBE": 3.9}, "spread_in_decades": 1.9}, {"celsius": 400, "log10_per_second": {"r²SCAN+rVV10": 4.8, "HSE06-D3(BJ)": 3.6, "rev-vdW-DF2": 5.2, "RPBE": 4.2}, "spread_in_decades": 1.6}]}]}, "notes": ["A separate search over sites and conformers found no product of this equation alone that lies more than 0.05 eV below this path's.", "HSE06-D3(BJ)'s exact exchange is on VASP's coarser grid (PRECFOCK = Fast). "], "states": {"about": "All of these are r²SCAN+rVV10's, unless a key names another method. An atom's number is its place in the cell, and a bonded neighbour is any atom within about 1.3 times the sum of the covalent radii, which at a saddle can be a mere contact. Energies count from the surface before the step, with any arriving gas far away. An imaginary wavenumber is from DFT's curvature along a direction that the optimiser's model gave, so its size is roughly a lower limit. Stiff vibrations are the harmonic ones above 1300 cm⁻¹, of the atoms around the reacting bonds alone. An atom's moment is that within its Voronoi cell. A slab's gap and edges are those of the whole thin slab at its k-points, surface states and underside included, so they aren't the material's own. Where a molecule has no bound empty level, its LUMO is a state of its box. The dipole is the whole cell's, and is positive where its positive end is on top. Bader's charges are from VASP's smooth valence density, in basins that critic2 found, and in tests lay up to 0.23 e from those of our DFT code (about 6% of Si's, and 10% of H's). ", "in_order": [{"state": "the surface before the step", "is": "a minimum", "lengths_Å": {"C117–H120": 1.09}, "stiff_vibrations_per_cm": [1446, 1450, 3036, 3131, 3139], "bonded_neighbours_Å": {"C117": "H119 1.09, H120 1.09, H118 1.09, In112 2.14", "H120": "C117 1.09"}, "bader_charges_e": {"C117": -0.37, "H120": 0.01}, "gap_eV": {"r²SCAN+rVV10": 5.19, "HSE06-D3(BJ)": 5.89}, "band_edges_from_the_vacuum_eV": {"r²SCAN+rVV10": {"highest_filled": -6.59, "lowest_empty": -1.4}, "HSE06-D3(BJ)": {"highest_filled": -7.14, "lowest_empty": -1.25}}, "dipole_e_Å": 0.17}, {"state": "the arriving gas", "is": "an atom of H", "bonded_neighbours_Å": {"H121": "none"}, "bader_charges_e": {"H121": 0.0}, "moments_muB": {"molecule": 1.0, "H121": 1.0}}, {"state": "the path's start", "is": "a minimum", "energy_eV": -0.02, "lengths_Å": {"H121–H120": 1.95, "C117–H120": 1.1}, "stiff_vibrations_per_cm": [1426, 1429, 2981, 3096, 3144], "bonded_neighbours_Å": {"C117": "H118 1.09, H119 1.09, H120 1.10, In112 2.14", "H120": "C117 1.10", "H121": "none"}, "bader_charges_e": {"C117": -0.34, "H120": 0.01, "H121": 0.0}, "moments_muB": {"cell": 1.0, "H121": 0.94}, "gap_eV": {"r²SCAN+rVV10": 4.12, "HSE06-D3(BJ)": 5.39}, "dipole_e_Å": 0.15}, {"state": "the saddle", "is": "a saddle", "energy_eV": 0.22, "lengths_Å": {"H121–H120": 0.91, "C117–H120": 1.39}, "angles_deg": {"C117–H120–H121": 173}, "imaginary_wavenumber_per_cm": 1070, "stiff_vibrations_per_cm": [1340, 1822, 3077, 3171], "bonded_neighbours_Å": {"C117": "H119 1.09, H118 1.09, H120 1.39, In112 2.13", "H120": "H121 0.91, C117 1.39", "H121": "H120 0.91"}, "bader_charges_e": {"C117": -0.44, "H120": 0.07, "H121": -0.08}, "moments_muB": {"cell": 1.0, "H121": 0.44, "C117": 0.42}, "gap_eV": {"r²SCAN+rVV10": 2.46, "HSE06-D3(BJ)": 3.18}, "dipole_e_Å": 0.03}, {"state": "the path's end", "is": "a minimum", "energy_eV": -0.19, "lengths_Å": {"H121–H120": 0.75, "C117–H120": 4.46}, "stiff_vibrations_per_cm": [1342, 3099, 3207, 4316], "bonded_neighbours_Å": {"C117": "H119 1.09, H118 1.09, In112 2.11", "H120": "H121 0.75", "H121": "H120 0.75"}, "bader_charges_e": {"C117": -0.43, "H120": 0.02, "H121": -0.02}, "moments_muB": {"cell": 1.0, "C117": 0.79}, "gap_eV": {"r²SCAN+rVV10": 3.13, "HSE06-D3(BJ)": 3.85}, "dipole_e_Å": 0.15}, {"state": "the surface after the step", "is": "a minimum", "stiff_vibrations_per_cm": [1343, 3098, 3206], "bonded_neighbours_Å": {"C117": "H119 1.09, H118 1.09, In112 2.11"}, "bader_charges_e": {"C117": -0.39}, "moments_muB": {"cell": 1.0, "C117": 0.79}, "gap_eV": {"r²SCAN+rVV10": 3.13, "HSE06-D3(BJ)": 3.85}, "band_edges_from_the_vacuum_eV": {"r²SCAN+rVV10": {"highest_filled": -5.9, "lowest_empty": -2.77}, "HSE06-D3(BJ)": {"highest_filled": -6.38, "lowest_empty": -2.54}}, "dipole_e_Å": 0.15}, {"state": "the leaving gas", "is": "a molecule of H₂", "lengths_Å": {"H121–H120": 0.74}, "stiff_vibrations_per_cm": [4379], "bonded_neighbours_Å": {"H120": "H121 0.74", "H121": "H120 0.74"}, "bader_charges_e": {"H120": 0.03, "H121": -0.03}, "homo_lumo_gap_eV": {"r²SCAN+rVV10": 10.86, "HSE06-D3(BJ)": 11.46}}]}, "structures": {"about": "Positions in Å of the reacting groups and the atoms that hold them, with the vacuum along +z. The slab is periodic in its plane, so two bonded atoms may be printed a cell apart. The minima and saddles are r²SCAN+rVV10's.", "the path's start": "In112 2.69 11.33 15.41; C117 2.75 9.25 15.89; H118 2.50 8.66 15.00; H119 3.74 8.95 16.25; H120 2.01 9.04 16.67; H121 0.59 8.62 17.93", "the saddle": "In112 2.70 11.35 15.38; C117 2.70 9.27 15.84; H118 2.23 8.62 15.10; H119 3.60 8.83 16.26; H120 1.82 9.11 16.91; H121 1.27 8.90 17.59", "the path's end": "In112 2.67 11.28 15.39; C117 2.77 9.21 15.74; H118 2.17 8.51 15.16; H119 3.40 8.74 16.50; H120 -0.69 11.99 15.27; H121 -1.12 12.23 15.83"}, "run_times": ["search for the lowest product with the learned potential PET-MAD and D3(BJ), 2 runs (121 to 125 atoms): 198 to 471 s each on 16 vCPUs (Intel Xeon).", "first guesses at the step's saddles with the learned potential PET-MAD and D3(BJ) (125 atoms): 348 s on 16 vCPUs (Intel Xeon).", "relaxations with a learned potential, and not DFT (120 atoms): 27 s on one shared H100.", "checks of the proposed structures with the learned potential PET-MAD and D3(BJ) (125 atoms): 53 s on 8 vCPUs (AMD EPYC).", "r²SCAN+rVV10 relaxation in VASP, with the learned potential PET-MAD choosing the steps (112 atoms): 765 s on 16 vCPUs (AMD EPYC).", "r²SCAN+rVV10 single point in VASP, after a rough start in RPBE, 14 runs (112 to 121 atoms): 227 to 886 s each on 32 vCPUs (AMD EPYC, Intel Xeon).", "r²SCAN+rVV10 relaxation of a molecule in VASP, with the learned potential PET-MAD choosing the steps, 3 runs (1 to 13 atoms): 59 to 1,842 s each on 8 vCPUs (AMD EPYC).", "r²SCAN+rVV10 single point of a molecule in VASP, after a rough start in RPBE, 3 runs (1 to 13 atoms): 71 to 201 s each on 8 vCPUs (AMD EPYC, Intel Xeon).", "r²SCAN+rVV10 relaxation in VASP, with the learned potential PET-MAD choosing the steps, 10 runs (119 to 120 atoms): 259 to 1,058 s each on 32 vCPUs (AMD EPYC, Intel Xeon).", "r²SCAN+rVV10 search for saddles and their ends in VASP, with the learned potential PET-MAD choosing the steps (121 atoms): 33,649 s on 32 vCPUs (Intel Xeon).", "rev-vdW-DF2 single point of a molecule in VASP, after a rough start in RPBE, 2 runs (1 to 2 atoms): 32 to 63 s each on 8 vCPUs (AMD EPYC, Intel Xeon).", "RPBE single point of a molecule in VASP, after a rough start in RPBE, 2 runs (1 to 2 atoms): 16 to 33 s each on 8 vCPUs (AMD EPYC, Intel Xeon).", "HSE06-D3(BJ) single point of a molecule in VASP, after a rough start in RPBE, 2 runs (1 to 2 atoms): 21 to 40 s each on 8 vCPUs (AMD EPYC, Intel Xeon).", "rev-vdW-DF2 single point in VASP, after a rough start in RPBE, 5 runs (119 to 121 atoms): 214 to 1,057 s each on 16 vCPUs (AMD EPYC, Intel Xeon).", "RPBE single point in VASP, after a rough start in RPBE, 5 runs (119 to 121 atoms): 201 to 492 s each on 16 vCPUs (AMD EPYC, Intel Xeon).", "HSE06-D3(BJ) single point in VASP, after a rough start in RPBE, 5 runs (119 to 121 atoms): 403 to 1,330 s each on 32 vCPUs (AMD EPYC, Intel Xeon).", "r²SCAN+rVV10 force constants by finite differences in VASP, 5 runs (119 to 121 atoms): 1,964 to 5,585 s each on 32 vCPUs (AMD EPYC, Intel Xeon).", "r²SCAN+rVV10 force constants by finite differences in VASP, 2 runs (1 to 2 atoms): 205 to 332 s each on 8 vCPUs (AMD EPYC)."]}